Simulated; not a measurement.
{"step": "Ge• + H₂S → Ge–SH + H", "site": "a dangling bond on Ge, backed by two Si and one Ge", "place": "0.9 Å into the Si₀.₅Ge₀.₅ from interface 1, relaxed Si₀.₅Ge₀.₅(001) under SiO₂", "stack": "SiO₂ on relaxed Si₀.₅Ge₀.₅(001)", "series": ["a molecule that passivates one dangling bond and frees an H atom (at H106, a dangling bond on Ge, backed by two Si and one Ge) in a stack of SiO₂ on relaxed Si₀.₅Ge₀.₅(001), by the molecule"], "model": "The clean cell has 212 atoms and is 11.1 × 11.1 Å in the plane. It repeats 18 Å of Si₀.₅Ge₀.₅ and 12 Å of amorphous SiO₂, with no vacuum. In the plane the Si₀.₅Ge₀.₅ has r²SCAN's lattice constant (a = 5.550 Å). The alloy is ordered, but its atoms that bond to the film's anions are all Si, and those that bear H are Ge. Its band edges are those of a 16-atom cell, which in r²SCAN lay within 0.06 eV (about 10% of the gap) of the mean of six random 64-atom ones. The film is one small, fully bonded network of about 2.2 g/cm³, which stands in for the glass. The channel's atoms with one, two and three bonds to O number 5, 2 and 1 at interface 1, and 4, 3 and 2 at interface 2. The cell is one of 48 networks that were annealed by switching bonds under a model of springs, with four H atoms on chosen sorts of site. The learned potential PET-MAD relaxed the lowest, and r²SCAN chose among eight for a low energy, a clean gap, a small field in the channel and a usual density. The cell was aged until 47 anneals and pushes with PET-MAD proposed nothing that r²SCAN put 0.01 eV lower. r²SCAN then relaxed its atoms and its period. A real interface has many local structures, and this is only one.", "method": "Plane-wave PAW DFT in our DFT code, with waves that fade out about a cutoff of 510 eV and end at 561, the one k-point (¼, ¼, ¼) and 0.01 eV of Gaussian smearing. A model of springs sketched routes for this step, with its possible partners and the sides from which they meet. A learned potential followed those, and proposed 4 routes. The meta-GGA r²SCAN took a single point at each one's top, and relaxed the ends of each, with all atoms free in a fixed lattice. It ran a climbing-image nudged elastic band of five inner images on 2 of them, and the one with about the lowest top is given, with a preference for the named bonds and for low ends. The screened hybrid HSE06 then relaxed that route's ends and band again. The values in the double range-separated hybrid HISS and the long-range corrected hybrid LC-ωPBE are single points on HSE06's structures. The values in r²SCAN+rVV10 and the GGA RPBE are single points on r²SCAN's structures. The periodic images of each stage's fitted dipole are removed by this study's own model of layered dielectrics. Every functional's start, top and end were solved with a search for lower electronic states. This is one step at one site of one model, and another mechanism can be lower. The energies have no vibrations, tunnelling or temperature.", "known_errors": "Against 10 measured activation energies of H₂'s reaction with dangling bonds and of the H's loss, with zero-point terms, HSE06 was 0.35 eV off on average (16% of their size). That missed our marks, but beat predicting no change between like cases. The others' mean misses were: HISS 0.36 eV (17%), r²SCAN 0.39 eV (18%). At the Si and Ge of a channel, its barriers counted from H₂ in the gas were on average 0.33 eV too low (21%), and its energies to free an H atom 0.48 eV too high (18%). Some of the measured barriers count from H₂ dissolved in the oxide, which could move that first error by 0.1 eV (6%) either way. Those are all in Si, SiGe, SiC or SiO₂, and no other material's, passivant's or step's energy was checked. In 162 cases drawn at random, a wider search from another seed found a top over 0.1 eV lower in r²SCAN for 11, by up to 1.05 eV (65% of its barrier). In 124 cases, VASP's r²SCAN barrier on the same structures differed by 0.01 eV on average (0.9%). A site alone was relaxed once from the clean stack's structure, with no search for lower forms. ", "notes": ["In HSE06 and r²SCAN the H that is given off ends bonded to Si90, and not as a free atom.", "In r²SCAN the top is that of the reactants' approach, and S213–H215 breaks between later images, so no rates are given.", "An H lies between its bonds at only one of HSE06's and r²SCAN's tops. So r²SCAN's zero-point terms may not suit the hybrids' barriers, and neither the hybrids' rates nor an isotope ratio is given."], "conventions": "The reaction energy is the end's less the start's. Each is this route's own local minimum, with the reactants or the products side by side, and their lowest form can lie well under it. Atoms keep their numbers in the clean stack, but for added ones and the site's own H, which follow those, and z runs across the layers. Each near atom is given in one periodic image, so a bond may cross the cell's edge. An IAO charge is an atom's charge in our DFT code's intrinsic atomic orbitals.", "bonds_in_HSE06": {"broken": ["S213–H215"], "formed": ["Si90–H215", "Ge102–S213"]}, "barrier_eV": {"HSE06": 0.66, "HISS": 0.84, "LC-ωPBE": 1.08, "r²SCAN": 0.66, "r²SCAN+rVV10": 0.66, "RPBE": 0.61}, "reverse_barrier_eV": {"HSE06": 0.34, "HISS": 0.45, "LC-ωPBE": 0.61, "r²SCAN": 0.37, "r²SCAN+rVV10": 0.36, "RPBE": 0.28}, "reaction_energy_eV": {"HSE06": 0.33, "HISS": 0.39, "LC-ωPBE": 0.47, "r²SCAN": 0.29, "r²SCAN+rVV10": 0.3, "RPBE": 0.32}, "eV over the neutral dangling bond alone and H₂S in the gas": {"start": {"HSE06": 0.55, "HISS": 0.46, "LC-ωPBE": 0.48, "r²SCAN": 0.28, "r²SCAN+rVV10": -0.06, "RPBE": 1.14}, "top": {"HSE06": 1.22, "HISS": 1.3, "LC-ωPBE": 1.56, "r²SCAN": 0.95, "r²SCAN+rVV10": 0.6, "RPBE": 1.74}, "end": {"HSE06": 0.88, "HISS": 0.85, "LC-ωPBE": 0.96, "r²SCAN": 0.58, "r²SCAN+rVV10": 0.24, "RPBE": 1.46}}, "agreement_of_the_functionals": {"spread_of_the_barrier": "0.47 eV, or 71% of HSE06's barrier", "all_give_the_reaction_energy_one_sign": true}, "paths": {"HSE06": {"distance_along_it_angstrom": [0.0, 1.69, 3.64, 5.23, 6.67, 8.11, 9.03], "uncorrected_energy_eV": [0.0, 0.2, 0.58, 0.59, 0.58, 0.67, 0.33], "lengths_angstrom": {"Si90–H215": [6.55, 5.96, 4.81, 4.16, 3.1, 2.11, 1.54], "Ge102–S213": [3.82, 3.33, 2.8, 2.37, 2.38, 2.28, 2.21], "S213–H215": [1.34, 1.33, 1.34, 1.35, 1.34, 1.53, 2.51]}}, "r²SCAN": {"distance_along_it_angstrom": [0.0, 1.41, 3.18, 4.66, 6.21, 7.9, 9.13], "uncorrected_energy_eV": [0.0, 0.06, 0.43, 0.67, 0.61, 0.56, 0.29], "lengths_angstrom": {"Si90–H215": [6.44, 6.38, 5.27, 4.72, 3.71, 2.69, 1.54], "Ge102–S213": [3.87, 3.53, 3.06, 2.64, 2.38, 2.39, 2.22], "S213–H215": [1.34, 1.34, 1.33, 1.34, 1.34, 1.36, 2.53]}}}, "hydrogen's_vibrations_in_r²SCAN": {"moving_atoms_with_all_others_held": ["H215"], "harmonic_modes_per_cm": {"start": [378, 844, 2660], "top": [423, 912, 2607], "end": [523, 594, 1769]}, "note": "The top's unstable mode needs atoms that are held here, so it isn't among these, and the top's zero-point term keeps a mode too many.", "zero_point_energy_to_add_eV": {"barrier": {"H": 0.004, "D": 0.003}, "reverse_barrier": {"H": 0.066, "D": 0.046}, "reaction_energy": {"H": -0.062, "D": -0.044}}}, "electrons_in_HSE06": {"gap of Si₀.₅Ge₀.₅, eV": 0.93, "start": {"iao_charges": {"S213": -0.15, "H214": 0.12, "H215": 0.12, "Ge102": -0.1}, "hirshfeld_spins": {"Ge102": 0.59}, "localised orbitals over the valence edge of Si₀.₅Ge₀.₅": [{"eV": -2.41, "spin": "up", "filling": 1.0, "largest_shares": {"S213": 0.23}}, {"eV": -0.71, "spin": "up", "filling": 1.0, "largest_shares": {"Ge102": 0.28}}, {"eV": 0.87, "spin": "down", "filling": 0.0, "largest_shares": {"Ge102": 0.41, "Si94": 0.07}}]}, "top": {"iao_charges": {"S213": 0.07, "H214": 0.15, "H215": 0.02, "Ge102": 0.0}, "hirshfeld_spins": {"S213": 0.14, "Si90": 0.1, "H215": 0.09, "Si97": 0.07}, "localised orbitals over the valence edge of Si₀.₅Ge₀.₅": [{"eV": 0.85, "spin": "up", "filling": 1.0, "largest_shares": {"H215": 0.13, "S213": 0.1, "Si97": 0.07, "Si90": 0.06}}]}, "end": {"iao_charges": {"S213": -0.22, "H214": 0.13, "H215": -0.07, "Ge102": 0.04}, "hirshfeld_spins": {"Ge82": 0.22, "H215": 0.11, "Si97": 0.11, "Si90": 0.09}, "localised orbitals over the valence edge of Si₀.₅Ge₀.₅": [{"eV": 0.58, "spin": "down", "filling": 0.0, "largest_shares": {"Ge82": 0.19, "H215": 0.12, "Si97": 0.09, "Si90": 0.07}}]}}, "ends_in_HSE06": {"start": [{"atom": "S213", "bonds_angstrom": {"H214": 1.335, "H215": 1.34}, "bond_angles_degrees": [91.4]}, {"atom": "H214", "bonds_angstrom": {"S213": 1.335}}, {"atom": "H215", "bonds_angstrom": {"S213": 1.34}}, {"atom": "Ge102", "bonds_angstrom": {"Si105": 2.407, "Si94": 2.408, "Ge91": 2.47}, "bond_angles_degrees": [106.1, 107.9, 116.7]}], "end": [{"atom": "S213", "bonds_angstrom": {"H214": 1.335, "Ge102": 2.214}, "bond_angles_degrees": [96.9]}, {"atom": "H214", "bonds_angstrom": {"S213": 1.335}}, {"atom": "H215", "bonds_angstrom": {"Si90": 1.542}}, {"atom": "Ge102", "bonds_angstrom": {"S213": 2.214, "Si105": 2.391, "Si94": 2.403, "Ge91": 2.494}, "bond_angles_degrees": [95.9, 107.5, 108.5, 108.9, 114.4, 121.4]}]}, "near_atoms_in_HSE06_angstrom": {"start": {"H215": [-0.87, 0.9, 4.48], "S213": [-1.39, 0.06, 3.57], "H214": [-2.58, 0.11, 4.17], "Si90": [1.81, -0.18, -1.4], "Si97": [0.99, -2.19, -0.33], "O155": [1.32, 0.02, 2.17], "Ge102": [-2.3, 1.11, 0.01], "O195": [0.8, -2.28, 1.33], "Si81": [0.44, 1.28, -2.72], "O158": [0.0, 2.24, 2.03], "Si133": [1.45, 1.59, 2.22], "Ge91": [-0.96, 2.7, -1.31], "O189": [2.44, 2.09, 1.04], "Si117": [1.87, -1.48, 2.24], "Si98": [3.27, 1.18, -0.09], "Ge89": [-0.94, -2.94, -1.53], "Si94": [-3.79, -0.04, -1.49], "O212": [-3.75, -2.15, 0.78], "O178": [-2.37, -2.5, 3.04], "Si105": [-3.32, 2.39, 1.78], "O188": [1.94, 1.95, 3.71], "O209": [-2.25, 3.48, 2.35], "Si141": [-3.26, -3.22, 1.89], "O150": [-4.1, 1.74, 3.05], "Si127": [-1.76, -2.79, 4.52], "O143": [-4.43, 3.2, 0.94], "O190": [-0.31, 3.94, 4.05], "O205": [-2.57, -1.97, 5.65], "O174": [-1.09, 2.28, 6.04], "Si119": [-5.51, 1.18, 3.58], "Si134": [-0.54, 3.75, 5.63], "O171": [-5.29, 0.42, 4.98], "O204": [-2.29, 0.28, 6.94], "Si142": [-2.96, -1.17, 6.99], "Si130": [-2.05, 1.82, 7.26]}, "top, those over 0.1 Å from the start": {"H215": [0.0, 0.0, 0.0], "S213": [-1.28, -0.43, 0.73], "H214": [-0.89, 0.17, 1.86], "Si90": [1.69, -0.18, -1.26], "Si97": [1.06, -2.31, -0.28], "O155": [1.32, -0.06, 2.39], "Ge102": [-2.53, 1.28, -0.11], "O195": [0.88, -2.35, 1.39], "O158": [-0.09, 2.09, 2.27], "Si133": [1.42, 1.53, 2.38], "O189": [2.34, 2.04, 1.16], "Si117": [1.94, -1.54, 2.31], "Si98": [3.19, 1.2, -0.02], "Si94": [-3.89, -0.06, -1.55], "O178": [-2.31, -2.4, 3.03], "O188": [1.95, 1.95, 3.83], "O143": [-4.55, 3.26, 1.03], "O205": [-2.39, -1.8, 5.6], "O204": [-2.37, 0.39, 6.95]}, "end, those over 0.1 Å from the start": {"H215": [0.63, 0.4, -0.21], "S213": [-1.44, -0.56, 0.85], "H214": [-0.98, 0.05, 1.95], "Si90": [1.68, -0.07, -1.23], "Si97": [1.04, -2.27, -0.29], "O155": [1.34, -0.06, 2.39], "Ge102": [-2.45, 1.2, -0.02], "O195": [0.9, -2.34, 1.38], "O158": [-0.09, 2.1, 2.23], "Si133": [1.41, 1.53, 2.36], "O189": [2.37, 2.05, 1.17], "Si117": [1.96, -1.53, 2.3], "O212": [-3.9, -2.29, 0.78], "O188": [1.92, 1.96, 3.82], "O143": [-4.53, 3.27, 1.01], "O205": [-2.38, -1.83, 5.61], "O204": [-2.35, 0.36, 6.97]}}, "other_routes_in_r²SCAN": ["Its top lies 0.04 eV under the given one's, and in it Ge102–S213 doesn't change as named."], "run_times": ["r²SCAN relaxation in our DFT code (212 atoms): 49 s on 16 vCPUs (AMD EPYC).", "r²SCAN single point with a search for lower states in our DFT code, 2 runs (211 to 212 atoms): 142 to 337 s each on 16 vCPUs (AMD EPYC, Intel Xeon).", "sketches of the reaction's routes from a model of springs: 3 s on 2 vCPUs (AMD EPYC).", "searches for saddles and their ends with a learned potential, and not DFT (214 atoms): 59 s on one shared H100.", "r²SCAN single point in our DFT code, 4 runs (214 atoms): 68 to 133 s each on 16 vCPUs (AMD EPYC, Intel Xeon 6975P-C).", "r²SCAN relaxation of a reaction's end in our DFT code, 9 runs (211 to 214 atoms): 187 to 813 s each on 16 vCPUs (AMD EPYC, AMD EPYC 9755, Intel Xeon, Intel Xeon 6975P-C, Intel Xeon Platinum 8259CL).", "r²SCAN elastic band in our DFT code, 3 runs (214 atoms): 75 to 110 s each on one H100.", "r²SCAN relaxation of a reaction's end in our DFT code, 2 runs (214 atoms): 12 s each on one H100.", "r²SCAN single point with a search for lower states in our DFT code, 3 runs (214 atoms): 13 to 14 s each on one H100.", "HSE06 relaxation in our DFT code (212 atoms): 384 s on 16 vCPUs (AMD EPYC).", "HSE06 single point with a search for lower states in our DFT code, 4 runs (212 to 214 atoms): 36 to 41 s each on one H100.", "HSE06 relaxation of a reaction's end in our DFT code, 2 runs (214 atoms): 27 to 31 s each on one H100.", "HSE06 elastic band in our DFT code (214 atoms): 307 s on one H100.", "HSE06 relaxation of a reaction's end in our DFT code (211 atoms): 19 s on one H200.", "HSE06 single point with a search for lower states in our DFT code (211 atoms): 31 s on one H200.", "HISS single point with a search for lower states in our DFT code, 3 runs (214 atoms): 50 to 53 s each on one H100.", "HISS single point with a search for lower states in our DFT code, 2 runs (211 to 212 atoms): 56 to 61 s each on one H200.", "RPBE single point with a search for lower states in our DFT code, 3 runs (214 atoms): 12 s each on one H100.", "RPBE single point with a search for lower states in our DFT code, 2 runs (211 to 212 atoms): 116 to 232 s each on 16 vCPUs (Intel Xeon).", "r²SCAN+rVV10 single point with a search for lower states in our DFT code, 3 runs (214 atoms): 14 s each on one H100.", "r²SCAN+rVV10 single point with a search for lower states in our DFT code, 2 runs (211 to 212 atoms): 106 to 514 s each on 16 vCPUs (AMD EPYC, Intel Xeon).", "LC-ωPBE single point with a search for lower states in our DFT code, 3 runs (214 atoms): 72 to 95 s each on one H100.", "LC-ωPBE single point with a search for lower states in our DFT code, 2 runs (211 to 212 atoms): 64 to 68 s each on one H200.", "r²SCAN displacements of hydrogen in our DFT code, 3 runs (214 atoms): 490 to 603 s each on 16 vCPUs (AMD EPYC 9755, Intel Xeon 6975P-C)."]}